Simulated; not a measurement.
{"formula": "K2TlInBr6", "space_group": "R3", "property": "effective masses", "method": {"name": "r²SCAN+rVV10 without spin–orbit coupling or phonons, as the bare bands' conductivity masses, averaged over each edge's carriers at 300 K", "program": "The DFT code and BoltzTraP2 26.3.1", "known_error": "In our tests against HSE06 with spin–orbit coupling, r²SCAN's mean masses were 8% off for the electrons of 12 semiconductors and 13% off for the holes of nine, which were mostly too light."}, "notes": ["A carrier's mass is the harmonic mean over directions.", "The distance to the next band is the least at one k-point, among the states within 0.1 eV of the edge.", "Spin–orbit coupling on its heavy atoms can change the masses markedly.", "Coordinates of k are in the reciprocal axes of the conventional cell.", "The remaining notes are on the crystal's structure and ground state.", "Without spin–orbit coupling, the gap in r²SCAN+rVV10 of a halide of Tl or Pb is typically about 10% too narrow."], "values": {"electron_mass_mₑ": 0.65, "electron_masses_by_direction_mₑ": {"in the ab plane": 0.63, "along c": 0.7}, "electron_density_of_states_mass_mₑ": 1.3, "effective_density_of_conduction_states_at_300_K_per_cm3": 3.9e+19, "conduction_bottom_at": "zone-boundary point k = (0.5, 0, 0.5)", "distance_to_the_next_conduction_band_eV": 2.24, "hole_mass_mₑ": 1.7, "hole_masses_by_direction_mₑ": {"in the ab plane": 1.8, "along c": 1.4}, "hole_density_of_states_mass_mₑ": 3.7, "effective_density_of_valence_states_at_300_K_per_cm3": 1.8e+20, "valence_top_at": "zone-boundary point k = (0, 0.5, 1)", "distance_to_the_next_valence_band_eV": 0.7}, "structure": {"cell": {"a": 7.972, "c": 19.447}, "sites": [["K", "3a", 0, 0, 0], ["K", "3a", 0, 0, 0.486], ["Tl", "3a", 0, 0, 0.2109], ["In", "3a", 0, 0, 0.703], ["Br", "9b", 0.032, 0.4133, 0.4458], ["Br", "9b", 0.0778, 0.6968, 0.2863]], "relaxed_in": "r²SCAN+rVV10", "starting_structure": "a calculated one from the Alexandria database"}, "ground_state": {"method": "r²SCAN+rVV10", "program": "dft", "energy_above_hull_meV_per_atom": 33, "magnetic_order": "none"}, "run_times": {"this_property": ["r²SCAN+rVV10 single point with band energies (10 atoms, 3×3×3 k-mesh, bands at 30 k-points): 24 s on 4 vCPUs (Intel Xeon).", "r²SCAN+rVV10 single point with band energies, 4 runs (10 atoms, 3×3×3 k-mesh): from 18 s (bands at 264 k-points) to 42 s (bands at 320 k-points) on 16 vCPUs (Intel Xeon), summing to 2.1 min.", "BoltzTraP2, band interpolation and Boltzmann transport (10 atoms, 2 bands, 480 irreducible k-points): 3 s on 4 vCPUs (AMD EPYC).", "Together these used 36 vCPU-minutes."]}}